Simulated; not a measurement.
{"formula": "WB", "space_group": "I4_1/amd", "property": "relaxed structure and ground state", "method": {"name": "r²SCAN+D3", "program": "dft", "in_general": "The crystal is relaxed with density functional theory in a plane-wave PAW code, using r²SCAN+D3, with spin. That is r²SCAN, a meta-GGA functional, with the D3(BJ) correction for dispersion forces. DFT starts from a learned potential's guess (PET-MAD or PET-OMat) where that lies near the starting structure, and from the starting structure too where the guess goes far. A few collinear magnetic orders are tried wherever a moment survives, and the relaxation keeps the starting symmetry unless such an order lowers it. All this is at 0 K, for perfectly ordered crystals, without zero-point energy, spin–orbit coupling or a Hubbard U. D3 adds an attraction between pairs of atoms, whose strength goes by their elements and their numbers of neighbours. It is used with Becke–Johnson damping and without its three-body term. D4 has one, but its pair terms differ too, since they depend on charges and have other fitted numbers. In the binding between layers, chains or molecules, that difference outweighed the triples in about half of 38 crystals that we compared. For some elements the pairs' strength can change abruptly with the number of neighbours, which put steps of up to 75 meV per atom in the energies of their measured crystals as we scaled the cells. Such steps turned up with Cr, Mn, Fe, Co, Ni, Ge, Mo, Tc, Ru, Pd, In, Sn, W, Re, Tl and Pb, though seldom with some of them."}, "notes": ["The dispersion term of r²SCAN+D3 can change abruptly with an atom's number of neighbours. As we scaled measured crystals' cells, this put steps of up to 8 meV per atom in the energies of some with W. We didn't check this crystal or its elements' references for such a step. One could make its cell and energy wrong."], "structure": {"origin_choice": 2, "cell": {"a": 3.118, "c": 16.835}, "sites": [["W", "8e", 0, 0.25, 0.072], ["B", "8e", 0, 0.25, 0.2188]], "relaxed_in": "r²SCAN+D3", "starting_structure": "a measured one from the Crystallography Open Database", "before_relaxation": {"space_group": "I4_1/amd", "origin_choice": 2, "cell": {"a": 3.115, "c": 16.93}, "sites": [["W", "8e", 0, 0.25, 0.072], ["B", "8e", 0, 0.25, 0.227]]}}, "values": {"volume_Å3_per_atom": 10.23, "density_g_per_cm3": 15.8, "formation_energy_eV_per_atom": -0.405, "band_gap_eV": 0.0, "magnetic_order": "none"}, "measured": ["Measured at an unlisted temperature: a = 3.115 Å and c = 16.930 Å (Wyckoff, Crystal Structures, volume 1, 1963; COD 9008954). The relaxed volume is 0.4% smaller. In the measured cell, the relaxed fractional coordinates put every atom within 0.14 Å of its measured place. One B atom's 2 nearest B in the measured crystal lie at a mean of 1.74 Å, and in the relaxed one the same atoms lie at a mean of 1.88 Å. Either the calculation or the measurement may be at fault, since published coordinates are often much less sure than the cell."], "notes_on_the_results": {"notes": ["Relaxed WB: space group I4_1/amd, 8 atoms in the primitive cell, 10.23 Å³ per atom, 15.80 g/cm³", "Neighbours: W has 7 B (4 at 2.31, 2 at 2.33 and 1 at 2.47 Å) and 10 W (4 at 2.84, 2 at 2.88 and 4 at 3.12 Å). B has 2 B at 1.88 Å (112° apart) and 7 W (4 at 2.31, 2 at 2.33 and 1 at 2.47 Å).", "Formation energy: −0.405 eV per atom, from bcc W (space group Im-3m) and α-rhombohedral B (space group R-3m).", "Magnetism: no moments. No lower state came from starting with parallel spins.", "Band gap (r²SCAN+D3): none, so it is a metal. The density of states at the Fermi level, averaged over about 0.1 eV, is 0.28 per eV per atom."]}, "run_times": {"this_calculation": ["r²SCAN+D3 single point, 5 runs (8 atoms): from 8 s (100 k-points, spin-polarised) to 11 s (1,024 k-points) on 4 vCPUs (Intel Xeon), summing to 47 s.", "r²SCAN+D3 relaxation (8 atoms, 576 k-points, 6 steps): 16 s on 4 vCPUs (Intel Xeon).", "r²SCAN+D3 single point with band energies (8 atoms, 675 k-points, bands at 255 k-points): 18 s on 4 vCPUs (Intel Xeon).", "s-dftd3, D3 dispersion energies at several volumes (8 atoms): 2 s on 4 vCPUs (AMD EPYC).", "Together these used 5.5 vCPU-minutes."]}}